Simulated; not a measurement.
{"formula": "LaMgNi2", "space_group": "P6_3/mmc", "property": "Bader charges", "method": {"name": "r²SCAN, with Bader's analysis of the density", "program": "our DFT code", "known_error": "In our tests on over 100 crystals, our DFT code's and VASP's mean charges of an element differed by 0.01 e in the median, and by about 0.3 e at most, in perchlorates, where our DFT code's match a calculation with all the electrons."}, "notes": ["A Bader charge is not an oxidation state: in a salt it's usually smaller, and in an alloy it also counts how the atoms share the space.", "Our own script averages the atoms' charges, and gives any maximum of the density on a bond between two like atoms of a non-metal or metalloid to those atoms.", "Electrons between the atoms, as in an electride, count as an atom's unless the density has a maximum there."], "values": {"mean_charges_e": {"La": 1.26, "Mg": 1.42, "Ni": -1.34}, "mean_basin_volumes_Å3": {"La": 24.3, "Mg": 7.4, "Ni": 23.2}}, "structure": {"cell": {"a": 4.403, "c": 9.311}, "sites": [["La", "2c", "1/3", "2/3", 0.25], ["Mg", "2a", 0, 0, 0], ["Ni", "4f", "1/3", "2/3", 0.544]], "relaxed_in": "r²SCAN", "starting_structure": "a calculated one from the Alexandria database"}, "ground_state": {"method": "r²SCAN", "program": "our DFT code", "energy_above_hull_meV_per_atom": 67, "magnetic_order": "none"}, "notes_on_the_results": {"notes": ["The remaining notes are on the crystal's structure and ground state.", "Another structure of this formula, one from Alexandria in space group Pnma, lies 31 meV per atom below the crystal."]}, "run_times": {"this_property": ["Our DFT code, r²SCAN single point with Bader charges (8 atoms, 726 k-points): 36 s on 4 vCPUs (Intel Xeon)."]}}